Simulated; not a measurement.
{"formula": "ZnNiGeO4", "space_group": "P4_122", "property": "altermagnetism and spin splitting", "method": {"name": "r²SCAN+U (U = 2.4 eV on Ni)", "program": "dft", "known_error": "Its classing of a given order agreed with a second analysis for all 137 antiferromagnets in our tests, so it is as sure as the calculated order and structure."}, "notes": ["The remaining notes are on the crystal's structure and ground state.", "In our tests on oxides of divalent Mn or Ni, the gap in r²SCAN with a U was mostly too narrow, by up to 1.8 eV.", "r²SCAN+U can choose the wrong magnetic order, or give one to a crystal that really has none."], "structure": {"cell": {"a": 5.892, "c": 8.237}, "sites": [["Zn", "4c", 0.2478, 0.2478, 0.375], ["Ni", "4a", 0, 0.2507, 0], ["Ge", "4b", 0.5, 0.2463, 0], ["O", "8d", 0.033, 0.2677, 0.7501], ["O", "8d", 0.2684, 0.481, 0.9817]], "relaxed_in": "r²SCAN+U (U = 2.4 eV on Ni)", "starting_structure": "a calculated one from the Open Quantum Materials Database"}, "values": {"is_altermagnet": false, "largest_spin_moment_within_a_sphere_μB": 1.68, "best_other_order_less_best_altermagnet_meV_per_magnetic_atom": -6.2}, "ground_state": {"method": "r²SCAN+U", "program": "dft", "energy_above_hull_meV_per_atom": 0, "magnetic_order": "antiferromagnetic"}, "notes_on_the_results": {"notes": ["In the calculated order, spins are parallel out to 2.93 Å, and opposed in half of the Ni–Ni pairs at 5.06 Å and in all at 5.09 Å. The real crystal's pattern can be another.", "It isn't an altermagnet, since a translation takes one spin's atoms to the other's, which makes the two spins' bands the same at every k-point. Of the orders that were searched, the best altermagnet lies 6.2 meV per Ni higher. That compares the best order of each sort on the structure and k-points of the search's rougher runs, and so leaves out what each gains by relaxing."]}}